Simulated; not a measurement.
{"formula": "Ca3YZr2As6", "space_group": "C2/m", "property": "Bader charges", "method": {"name": "r²SCAN, with Bader's analysis of the density", "program": "our DFT code", "known_error": "In our tests on over 100 crystals, our DFT code's and VASP's mean charges of an element differed by 0.01 e in the median, and by about 0.3 e at most, in perchlorates, where our DFT code's match a calculation with all the electrons."}, "notes": ["A Bader charge is not an oxidation state: in a salt it's usually smaller, and in an alloy it also counts how the atoms share the space.", "Our own script averages the atoms' charges, and gives any maximum of the density on a bond between two like atoms of a non-metal or metalloid to those atoms.", "Electrons between the atoms, as in an electride, count as an atom's unless the density has a maximum there."], "values": {"mean_charges_e": {"Ca": 1.42, "Y": 1.8, "Zr": 1.84, "As": -1.63}, "mean_basin_volumes_Å3": {"Ca": 13.9, "Y": 15.3, "Zr": 14.7, "As": 33.6}}, "structure": {"cell": {"a": 6.982, "b": 12.093, "c": 7.199, "beta": 108.9}, "sites": [["Ca", "2a", 0, 0, 0], ["Ca", "4g", 0, 0.3362, 0], ["Y", "2d", 0, 0.5, 0.5], ["Zr", "4h", 0, 0.1673, 0.5], ["As", "4i", 0.2309, 0, 0.7283], ["As", "8j", 0.2492, 0.3274, 0.7291]], "relaxed_in": "r²SCAN", "starting_structure": "a calculated one from the Alexandria database"}, "ground_state": {"method": "r²SCAN", "program": "our DFT code", "energy_above_hull_meV_per_atom": 29, "magnetic_order": "none"}, "run_times": {"this_property": ["Our DFT code, r²SCAN single point with Bader charges (12 atoms, 288 k-points): 17 s on 16 vCPUs (AMD EPYC)."]}}